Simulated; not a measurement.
{"formula": "KLi2I3", "space_group": "P-4m2", "property": "spin–orbit splittings at the band edges", "method": {"name": "r²SCAN with spin–orbit coupling", "program": "dft", "known_error": "In our tests on 11 semiconductors with no atom heavier than tellurium, r²SCAN's split-off energies were typically 5% under the measured ones (in Carrier and Wei, arXiv:cond-mat/0403409), while its gaps are usually too narrow, and its spin splittings have had only one test against measurement (Sakano et al., arXiv:1205.3005)."}, "notes": ["The bands, and so the gap, were made self-consistent with spin–orbit coupling, with no atom moved.", "Coordinates of k are in the reciprocal axes of the conventional cell.", "The remaining notes are on the crystal's structure and ground state.", "The gap of a halide in r²SCAN+rVV10 is typically 25 to 35% too narrow, by our tests.", "With spin–orbit coupling a gap in r²SCAN+rVV10 is usually too narrow, so it needn't be nearer the real one than the gap without."], "values": {"r²SCAN_gap_without_the_coupling_eV": 4.53, "r²SCAN_gap_with_the_coupling_eV": 4.35, "valence_top_at": "near k = (0.01, 0.01, 0.49)", "conduction_bottom_at": "Γ", "valence_spin_splitting_meV": 8, "valence_spin_splitting_coefficient_α_eV_Å": 0.19, "conduction_spin_splitting_meV": 0, "conduction_spin_splitting_coefficient_α_eV_Å": "under 0.05"}, "structure": {"cell": {"a": 4.347, "c": 10.796}, "sites": [["K", "1a", 0, 0, 0], ["Li", "2g", 0, 0.5, 0.3473], ["I", "1d", 0, 0, 0.5], ["I", "2f", 0.5, 0.5, 0.1891]], "relaxed_in": "r²SCAN+rVV10", "starting_structure": "a calculated one, made by putting other elements into a structure from the Materials Project or the Crystallography Open Database and relaxing it with the learned potential PET-OMat"}, "ground_state": {"method": "r²SCAN+rVV10", "program": "dft", "energy_above_hull_meV_per_atom": 20, "magnetic_order": "none"}, "notes_on_the_results": {"notes": ["Without the coupling, neither edge is a threefold level that lies clear of the other bands, so no split-off energy is given.", "Spins at the valence edge: the band's two branches lie 8.5 meV apart. The edge lies 0.024 Å⁻¹ from Z, where time reversal makes them meet, and 2.1 meV higher than the band there. Near Z they part by 2αk, with a linear coefficient α of 0.19 eV Å across [0 0 1] and next to nothing along it. The two branches carry next to no spin. What they have is about 1% of a full spin, and its share on one axis, 50%, doesn't count.", "Spins at the conduction edge: the band's two branches lie within 1 meV of each other. Near Γ they have no splitting that is linear in k, or one with a coefficient under 0.05 eV Å."]}, "run_times": {"this_property": ["r²SCAN single point, 2 runs (6 atoms): 4 s (64 k-points) and 10 s (196 k-points) on 4 vCPUs (Intel Xeon).", "r²SCAN single point with band energies, 2 runs (6 atoms, 64 k-points): 8 s (bands at 41 k-points) and 8 s (bands at 11 k-points) on 4 vCPUs (Intel Xeon).", "r²SCAN+SOC single point with band energies (6 atoms, 64 k-points, with a search for the band edges over many further k-points): 17 s on 16 vCPUs (Intel Xeon).", "Together these used 6.5 vCPU-minutes."]}}